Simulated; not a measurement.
{"formula": "FeMo2O8(O2)", "space_group": "P-1", "property": "altermagnetism and spin splitting", "method": {"name": "r²SCAN+rVV10", "program": "dft", "known_error": "Its classing of a given order agreed with a second analysis for all 137 antiferromagnets in our tests, so it is as sure as the calculated order and structure."}, "notes": ["The remaining notes are on the crystal's structure and ground state.", "Without a U, the gap in r²SCAN+rVV10 of a compound with moments on an open d shell can be several times too narrow.", "r²SCAN+rVV10 can choose the wrong magnetic order, or give one to a crystal that really has none."], "caution": "The crystal's structure or ground state is in some doubt; see the notes after the results.", "values": {"is_altermagnet": false, "largest_spin_moment_within_a_sphere_μB": 3.7}, "structure": {"cell": {"a": 7.249, "b": 7.524, "c": 6.749, "alpha": 71.61, "beta": 87.97, "gamma": 85.72}, "sites": [["Fe", "2i", 0.0461, 0.1561, 0.0941], ["Mo", "2i", 0.0789, 0.2678, 0.546], ["Mo", "2i", 0.2774, 0.533, 0.7879], ["O", "2i", 0.0225, 0.1064, 0.8146], ["O", "2i", 0.0119, 0.4974, 0.3144], ["O", "2i", 0.1769, 0.7056, 0.9061], ["O", "2i", 0.1298, 0.1263, 0.3866], ["O", "2i", 0.1937, 0.6909, 0.5117], ["O", "2i", 0.2371, 0.3146, 0.9922], ["O", "2i", 0.2893, 0.3392, 0.6043], ["O", "2i", 0.3857, 0.922, 1.1881], ["O", "2i", 0.4932, 0.9895, 0.7811], ["O", "2i", 0.5064, 0.5573, 0.7714]], "relaxed_in": "r²SCAN+rVV10", "starting_structure": "a calculated one from the Alexandria database"}, "ground_state": {"method": "r²SCAN+rVV10", "program": "dft", "energy_above_hull_meV_per_atom": 154, "magnetic_order": "antiferromagnetic"}, "notes_on_the_results": {"notes": ["In the calculated order, spins are opposed in all of the Fe–Fe pairs at 3.12 Å. The real crystal's pattern can be another.", "It isn't an altermagnet, since an inversion takes one spin's atoms to the other's, which makes the two spins' bands the same at every k-point. None of the orders that were searched is one.", "The remaining notes are on the crystal's structure and ground state.", "The crystal's relaxation moved far from the starting structure."]}}